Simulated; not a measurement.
{"case": "F as an interstitial at the interface of SiO₂ on Si(001), graded model", "method": "The results below are calculated by density functional theory, and not measured. Each follows the name of its functional. The learned potential PET-MAD relaxed 334 starting structures. From its lowest, the roomiest holes and displacements of the best, r²SCAN in our DFT code (PAW, 500 eV, Gaussian smearing of 0.1 eV) relaxed 43 to 0.02 eV/Å on a shifted 3×3 k-mesh, and gave the listed sites' values on 6×6. The slab has a dipole correction. Its two ends are held, at the distance that PET-MAD's relaxation or else the clean cell gave, unless r²SCAN's stress across it was over 0.3 GPa and so reset that. HSE06, also in our DFT code, ran on the whole cell at r²SCAN's structures. Its value is its difference from r²SCAN on 3×3, added to r²SCAN's. Taking that on 2×2 instead moves the energies and shifts that are given by up to 0.05 eV. For the lower density, only each region's lowest site, and any undistorted rival of a distorted one, were relaxed again by r²SCAN in a wider cell, with spin where they had it and values on 3×3. The meshes leave a change of under about 0.03 eV between the densities unresolved. A site has spin only where a moment is given, but HSE06 also allows it on the others that have no wide gap. Nothing has spin–orbit coupling.", "check_against_measurements": "This method failed its check against measurements: at Si/SiO₂, r²SCAN missed six segregation energies from silicon's interior by 0.46 eV (root mean square), binding all five donors and acceptors 0.4 to 0.5 eV too weakly, and HSE06 did no better. Four energies that involve the oxide's interior put the dopant 2.5 to 4.6 eV too high there, and five potential steps missed measured changes in the band offset, mostly at unknown densities of dopant, by 1.06 eV, against 0.64 eV for guessing no change. No measurement tested the offsets themselves, which site is lowest, or any interface but SiO₂ on Si and on SiC.", "numerical_checks": "In 13 cases at insulators, r²SCAN single points in VASP came within 0.06 eV of our DFT code's for one segregation energy each and any shift, and a finer k-mesh moved those by up to 0.03 eV. A longer search found one lower site for that energy, of N by 0.18 eV, and a form of Se in Si that only a dense sheet can take.", "limits": "This is one ordered interface at 0 K, with one dopant atom in each cell. It has no steps, dislocations, vacancies, clusters or second phases, which can dominate a real sample, and nothing tests whether so much of the dopant would dissolve.", "interface": "Calculated figures here are r²SCAN's, unless another method is named. The slab has 30 Å of Si(001), at r²SCAN's lattice constant (a = 5.444 Å), under 15 Å of SiO₂. The oxide is one small network of SiO₄ tetrahedra, of about 2.1 g/cm³ on average, which stands in for the glass but repeats with the cell. The middle of its widest cage is about 3.1 Å from the nearest atom. No bond dangles, and hydrogen closes both outer faces. The cell has four Si atoms that bond both to O and to the semiconductor, with which they are counted. They lie over 2.4 Å of height, and of them one has one O neighbour, two have two O neighbours and one has three O neighbours. One O atom bridges two of them. It is from 256 networks that were annealed by switching bonds under a model of springs. Of the denser ones with this bonding, the learned potential PET-MAD picked and annealed four of low energy, and r²SCAN's energies chose among those. A real interface has many local structures, and this is only one. It was relaxed in r²SCAN with its top free, and its outer atoms at both ends are held from then on. Two dozen coolings of 3 ps with PET-MAD, which began at 700 to 1900 K, all returned to it.", "definitions": "The segregation energy is that of the cell with F on the lowest site found at the interface, less that with it on the lowest found in one side's interior, both as an interstitial. It is negative where the dopant prefers the interface, which reaches from about 3.1 Å under the boundary to 3.5 Å over it. The boundary is the height at which Si, below, meets SiO₂. The energies in sites count from that lowest site at the interface. Every cell is neutral and has one dopant, so in an interior too the dopants form a sheet. Its carriers can pass to the other side, 1 to 2 nm away, so that reference isn't a bulk crystal's at a set Fermi level. The shift, or potential step, is the rise that the dopant gives to the bands of SiO₂ against those of Si, from the electrostatic potential at each side's deep atoms. F was also tried in place of O or Si, with DFT only where the potential put that near the lowest. Sites that replace different atoms are compared at the chemical potentials that the crystals Si and SiO₂ set, which is the oxygen-poor limit, with silica or germania in the quartz form.", "warnings": ["Some of these results are doubtful; see the notes after them."], "dopant_density_in_1e14_per_cm2": 1.69, "segregation_energy_eV": {"from the interior of Si": {"r2SCAN": -1.46, "HSE06": -1.43}, "from the interior of SiO₂": {"r2SCAN": null, "HSE06": null}}, "potential_step_eV": {"r2SCAN": 0.13, "HSE06": 0.13}, "lowest_site_at_the_interface": {"relaxed_in": "r2SCAN", "place": "the interface", "sort": "as an interstitial", "height_over_the_boundary_A": 0.6, "neighbours": "1 Si at 1.60 Å", "largest_move_of_another_atom_A": 0.9, "moment_muB": {"r2SCAN": 1.0}}, "partition_energy_eV": {"inside SiO₂ less inside Si": {"r2SCAN": null, "HSE06": null}}, "at_a_lower_density_in_r2SCAN": {"dopant_density_in_1e14_per_cm2": 0.84, "segregation_energy_eV": {"from the interior of Si": -1.39, "from the interior of SiO₂": null}, "potential_step_eV": 0.08, "neighbours_at_the_interface": "1 Si at 1.59 Å"}, "over_all_sorts_of_site_in_r2SCAN": {"lowest_sort": {"at the interface": "in place of O", "inside Si": "as an interstitial"}, "segregation_energy_eV": {"from the interior of Si": -1.7}, "potential_step_eV": -0.31}, "sites": [{"relaxed_in": "r2SCAN", "place": "the interior of Si", "sort": "as an interstitial", "height_over_the_boundary_A": -13.0, "neighbours": "2 Si at 1.75 to 1.78 Å", "counts_as_the_interface": false, "energy_eV": {"r2SCAN": 1.46}}, {"relaxed_in": "r2SCAN", "place": "the interior of Si", "sort": "as an interstitial", "height_over_the_boundary_A": -12.4, "neighbours": "2 Si at 1.76 to 1.78 Å", "counts_as_the_interface": false, "energy_eV": {"r2SCAN": 1.46, "HSE06": 1.43}}, {"relaxed_in": "r2SCAN", "place": "the interface", "sort": "as an interstitial", "height_over_the_boundary_A": -0.7, "neighbours": "1 Si at 1.63 Å", "largest_move_of_another_atom_A": 1.1, "moment_muB": {"r2SCAN": 1.0}, "counts_as_the_interface": true, "energy_eV": {"r2SCAN": 0.23}, "potential_step_eV": {"r2SCAN": 0.06}}, {"relaxed_in": "r2SCAN", "place": "the interface", "sort": "as an interstitial", "height_over_the_boundary_A": 0.6, "neighbours": "1 Si at 1.61 Å", "largest_move_of_another_atom_A": 0.9, "moment_muB": {"r2SCAN": 0.3}, "counts_as_the_interface": true, "energy_eV": {"r2SCAN": 0.02, "HSE06": 0.0}, "potential_step_eV": {"r2SCAN": 0.17, "HSE06": 0.12}}, {"relaxed_in": "r2SCAN", "place": "the interface", "sort": "as an interstitial", "height_over_the_boundary_A": 0.6, "neighbours": "1 Si at 1.60 Å", "largest_move_of_another_atom_A": 0.9, "moment_muB": {"r2SCAN": 1.0}, "counts_as_the_interface": true, "energy_eV": {"r2SCAN": 0.0, "HSE06": 0.0}, "potential_step_eV": {"r2SCAN": 0.13, "HSE06": 0.13}}, {"relaxed_in": "r2SCAN", "place": "the interface", "sort": "in place of O", "height_over_the_boundary_A": 0.8, "neighbours": "1 Si at 1.58 Å", "replaces_atom": 146, "moved_off_that_site_A": 0.8, "moment_muB": {"r2SCAN": 1.0}, "counts_as_the_interface": true, "energy_eV": {"r2SCAN": -0.25, "HSE06": -0.31}, "potential_step_eV": {"r2SCAN": -0.31, "HSE06": -0.32}}, {"relaxed_in": "r2SCAN", "place": "the interface", "sort": "as an interstitial", "height_over_the_boundary_A": 0.9, "neighbours": "1 Si at 1.58 Å", "largest_move_of_another_atom_A": 1.0, "moment_muB": {"r2SCAN": 1.0}, "counts_as_the_interface": true, "energy_eV": {"r2SCAN": 0.03}, "potential_step_eV": {"r2SCAN": -0.44}}, {"relaxed_in": "r2SCAN", "place": "the interior of SiO₂", "sort": "as an interstitial", "height_over_the_boundary_A": 5.6, "neighbours": "1 Si at 1.66 Å", "moment_muB": {"r2SCAN": 0.4}, "counts_as_the_interface": false, "energy_eV": {"r2SCAN": 2.39}, "raises_the_upper_ends_levels_against_the_lowers_by_eV": {"r2SCAN": 2.81}}, {"relaxed_in": "r2SCAN", "place": "the interior of SiO₂", "sort": "in place of O", "height_over_the_boundary_A": 6.7, "neighbours": "2 Si at 1.77 to 1.78 Å", "replaces_atom": 132, "counts_as_the_interface": false, "energy_eV": {"r2SCAN": 2.13}, "raises_the_upper_ends_levels_against_the_lowers_by_eV": {"r2SCAN": -2.72}}, {"relaxed_in": "r2SCAN", "place": "the interior of SiO₂", "sort": "as an interstitial", "height_over_the_boundary_A": 7.4, "neighbours": "1 Si at 1.68 Å", "moment_muB": {"r2SCAN": 0.5}, "counts_as_the_interface": false, "energy_eV": {"r2SCAN": 2.53}, "raises_the_upper_ends_levels_against_the_lowers_by_eV": {"r2SCAN": 2.83}}, {"relaxed_in": "r2SCAN", "place": "the interior of SiO₂", "sort": "in place of O", "height_over_the_boundary_A": 7.7, "neighbours": "2 Si at 1.75 to 1.79 Å", "replaces_atom": 128, "counts_as_the_interface": false, "energy_eV": {"r2SCAN": 2.05}, "raises_the_upper_ends_levels_against_the_lowers_by_eV": {"r2SCAN": -2.7}}], "change_in_an_electrons_potential_energy": {"about": "In r²SCAN, with the dopant on that lowest site: the median over the other atoms in slices of 4 Å, against the deep atoms of Si.", "height_over_the_boundary_A": [-29, -26, -22, -17, -13, -10, -7, -2, 2, 6, 10, 14], "eV": [0.0, 0.0, 0.0, 0.0, 0.0, 0.0, -0.01, -0.01, 0.13, 0.13, 0.13, 0.13]}, "why_null": ["For r²SCAN's segregation energy from SiO₂, HSE06's segregation energy from SiO₂, r²SCAN's partition energy, HSE06's partition energy and the lower density's energy from SiO₂: inside SiO₂ the dopant trades charge with Si, so that its energy there is largely that of charging the slab, and depends on its depth."], "structures": {"about": "Cartesian positions in Å, both relaxed in r²SCAN. The doped one has the lowest site at the interface, and began from PET-MAD's relaxed structure. Atoms count from 1.", "cell": [[7.6995, 0.0, 0.0], [0.0, 7.6995, 0.0], [0.0, 0.0, 59.8779]], "boundary_z": 37.13, "held_atoms": [81, 82, 83, 84, 85, 86, 87, 88, 89, 90, 91, 92, 93, 94, 95, 96, 101, 103, 118, 119, 120, 121, 125, 127, 134, 141, 150, 156, 159], "clean": ["Si 2.568 6.388 47.371", "Si 4.030 1.431 51.737", "Si 6.597 5.967 43.542", "Si 6.561 5.600 51.780", "Si 5.787 2.005 34.659", "Si 5.857 5.680 34.618", "Si 1.823 2.038 34.635", "Si 1.973 5.717 34.680", "Si 5.777 3.834 33.173", "Si 5.808 0.004 33.382", "Si 1.896 0.014 33.392", "Si 1.933 3.883 33.189", "Si 3.851 3.862 31.847", "Si 3.850 0.024 32.026", "Si 0.005 7.698 31.972", "Si 0.009 3.863 31.849", "Si 3.856 1.898 30.569", "Si 3.845 5.834 30.579", "Si 0.018 1.902 30.561", "Si 7.693 5.812 30.549", "Si 5.783 1.913 29.209", "Si 5.764 5.813 29.202", "Si 1.937 1.907 29.198", "Si 1.928 5.809 29.204", "Si 5.772 3.861 27.868", "Si 5.777 0.014 27.820", "Si 1.929 0.007 27.816", "Si 1.933 3.859 27.865", "Si 3.853 3.858 26.494", "Si 3.854 0.010 26.463", "Si 0.002 0.010 26.465", "Si 0.002 3.861 26.503", "Si 3.851 1.941 25.117", "Si 3.854 5.776 25.119", "Si 0.001 1.944 25.123", "Si 0.002 5.775 25.122", "Si 5.777 1.939 23.759", "Si 5.778 5.777 23.758", "Si 1.925 1.939 23.759", "Si 1.927 5.778 23.760", "Si 5.777 3.857 22.392", "Si 5.778 0.008 22.403", "Si 1.926 0.008 22.404", "Si 1.927 3.858 22.393", "Si 3.852 3.857 21.034", "Si 3.852 0.007 21.042", "Si 0.002 0.007 21.040", "Si 0.002 3.857 21.033", "Si 3.852 1.929 19.677", "Si 3.851 5.783 19.677", "Si 0.002 1.930 19.676", "Si 0.002 5.783 19.676", "Si 5.776 1.929 18.315", "Si 5.776 5.781 18.315", "Si 1.927 1.929 18.315", "Si 1.927 5.781 18.315", "Si 5.776 3.855 16.956", "Si 5.776 0.005 16.953", "Si 1.927 0.005 16.953", "Si 1.927 3.855 16.956", "Si 3.851 3.854 15.594", "Si 3.851 0.004 15.593", "Si 0.001 0.004 15.593", "Si 0.001 3.854 15.595", "Si 3.851 1.929 14.233", "Si 3.851 5.778 14.233", "Si 0.001 1.929 14.233", "Si 0.001 5.778 14.233", "Si 5.776 1.928 12.872", "Si 5.776 5.777 12.872", "Si 1.926 1.928 12.872", "Si 1.926 5.777 12.872", "Si 5.775 3.852 11.512", "Si 5.775 0.002 11.512", "Si 1.926 0.002 11.512", "Si 1.926 3.852 11.512", "Si 3.850 3.850 10.153", "Si 3.850 0.000 10.153", "Si 0.001 0.000 10.153", "Si 0.001 3.850 10.153", "Si 3.850 1.925 8.796", "Si 3.850 5.775 8.796", "Si 0.000 1.925 8.796", "Si 0.000 5.775 8.796", "Si 5.775 1.925 7.435", "Si 5.775 5.775 7.435", "Si 1.925 1.925 7.435", "Si 1.925 5.775 7.435", "H 5.775 0.771 6.500", "H 5.775 3.079 6.500", "H 5.775 6.929 6.500", "H 5.775 4.621 6.500", "H 1.925 3.079 6.500", "H 1.925 0.771 6.500", "H 1.925 4.621 6.500", "H 1.925 6.929 6.500", "Si 0.177 2.586 46.601", "Si 3.782 2.265 35.870", "Si 1.968 2.787 40.351", "Si 0.054 5.089 35.896", "Si 3.562 6.149 51.914", "Si 5.222 1.011 42.719", "Si 6.892 2.528 52.227", "Si 1.234 5.495 49.870", "Si 0.532 6.769 38.531", "Si 7.414 2.028 38.225", "Si 2.135 0.528 42.471", "Si 7.648 2.681 35.967", "Si 1.035 5.633 41.309", "Si 4.875 1.760 39.806", "Si 5.565 3.366 44.715", "Si 3.322 1.233 48.821", "Si 3.211 3.492 46.707", "Si 3.588 7.570 38.010", "Si 0.654 2.492 49.526", "Si 0.760 7.583 45.197", "Si 3.961 5.340 35.943", "H 6.819 6.610 52.815", "H 3.142 5.327 53.054", "H 0.042 1.942 53.266", "H 2.922 2.355 52.011", "O 1.807 4.256 40.994", "O 3.630 0.902 42.907", "O 3.693 2.490 47.881", "O 3.697 7.689 52.402", "O 5.963 2.483 38.836", "O 7.405 2.079 50.753", "O 7.341 6.458 44.896", "O 5.580 4.763 43.894", "O 7.361 0.404 38.304", "O 3.516 2.643 39.888", "O 1.212 0.543 43.791", "O 2.082 7.198 38.421", "O 7.496 5.895 50.487", "O 1.323 6.080 48.367", "O 2.015 6.887 45.939", "O 6.767 3.418 45.792", "O 3.627 1.186 37.077", "O 0.258 6.149 39.990", "O 1.409 3.886 49.855", "O 2.456 6.091 50.737", "O 4.260 1.256 50.134", "O 0.161 1.038 46.144", "O 1.773 1.347 49.299", "O 3.419 5.029 47.173", "O 0.106 5.670 37.434", "O 1.650 3.222 46.357", "O 7.663 5.383 42.481", "O 4.461 0.262 39.309", "O 5.377 2.005 52.412", "O 2.099 6.760 41.785", "O 1.592 1.641 41.432", "O 5.844 7.239 42.902", "O 5.568 1.587 41.251", "O 5.809 2.067 43.785", "O 6.939 4.140 52.375", "O 3.506 7.542 48.014", "O 4.115 3.218 45.406", "O 4.997 5.633 51.344", "O 0.955 2.624 39.094", "O 4.197 6.286 37.255", "O 3.854 3.791 36.489", "O 7.491 2.657 48.172"], "doped": ["Si 2.570 6.377 47.373", "Si 4.030 1.430 51.737", "Si 6.613 5.927 43.525", "Si 6.561 5.600 51.780", "Si 5.788 2.080 34.698", "Si 5.958 5.738 34.684", "Si 1.826 2.084 34.588", "Si 1.977 5.754 34.419", "Si 5.772 3.903 33.210", "Si 5.797 0.063 33.428", "Si 1.890 0.096 33.297", "Si 1.933 3.877 33.074", "Si 3.887 3.897 31.808", "Si 3.874 0.078 31.996", "Si -0.042 7.754 31.942", "Si -0.036 3.893 31.810", "Si 3.886 1.939 30.525", "Si 3.855 5.879 30.554", "Si -0.025 1.941 30.512", "Si 7.675 5.856 30.528", "Si 5.775 1.945 29.132", "Si 5.760 5.851 29.162", "Si 1.932 1.948 29.189", "Si 1.923 5.850 29.192", "Si 5.766 3.903 27.819", "Si 5.772 0.040 27.766", "Si 1.925 0.047 27.799", "Si 1.928 3.898 27.848", "Si 3.840 3.893 26.460", "Si 3.840 0.039 26.427", "Si 0.007 0.039 26.430", "Si 0.004 3.896 26.470", "Si 3.843 1.973 25.085", "Si 3.842 5.807 25.081", "Si 0.002 1.975 25.091", "Si 0.005 5.806 25.084", "Si 5.774 1.966 23.730", "Si 5.774 5.804 23.728", "Si 1.921 1.967 23.722", "Si 1.923 5.804 23.716", "Si 5.774 3.883 22.360", "Si 5.774 0.034 22.372", "Si 1.922 0.035 22.365", "Si 1.923 3.882 22.353", "Si 3.850 3.878 20.998", "Si 3.850 0.030 21.006", "Si -0.003 0.029 21.004", "Si -0.003 3.878 20.997", "Si 3.850 1.950 19.640", "Si 3.850 5.804 19.641", "Si -0.002 1.950 19.639", "Si -0.002 5.804 19.640", "Si 5.773 1.946 18.277", "Si 5.773 5.799 18.278", "Si 1.924 1.946 18.279", "Si 1.924 5.798 18.280", "Si 5.774 3.871 16.918", "Si 5.774 0.021 16.915", "Si 1.924 0.021 16.917", "Si 1.924 3.871 16.919", "Si 3.849 3.866 15.556", "Si 3.849 0.016 15.555", "Si 0.000 0.016 15.555", "Si 0.000 3.866 15.557", "Si 3.849 1.940 14.195", "Si 3.849 5.789 14.194", "Si 0.000 1.940 14.195", "Si 0.000 5.789 14.194", "Si 5.774 1.935 12.834", "Si 5.774 5.784 12.834", "Si 1.924 1.935 12.833", "Si 1.924 5.784 12.833", "Si 5.774 3.858 11.473", "Si 5.774 0.008 11.473", "Si 1.925 0.008 11.473", "Si 1.925 3.858 11.472", "Si 3.850 3.852 10.113", "Si 3.850 0.002 10.113", "Si 0.000 0.002 10.113", "Si 0.000 3.852 10.113", "Si 3.850 1.925 8.755", "Si 3.850 5.775 8.755", "Si 0.000 1.925 8.755", "Si 0.000 5.775 8.755", "Si 5.775 1.925 7.394", "Si 5.775 5.775 7.394", "Si 1.925 1.925 7.394", "Si 1.925 5.775 7.394", "H 5.775 0.771 6.460", "H 5.775 3.079 6.460", "H 5.775 6.929 6.460", "H 5.775 4.621 6.460", "H 1.925 3.079 6.460", "H 1.925 0.771 6.460", "H 1.925 4.621 6.460", "H 1.925 6.929 6.460", "Si 0.177 2.553 46.600", "Si 3.748 2.358 35.869", "Si 2.004 2.793 40.348", "Si 0.264 5.157 35.848", "Si 3.562 6.149 51.914", "Si 5.228 0.974 42.726", "Si 6.892 2.528 52.227", "Si 1.233 5.493 49.870", "Si 0.602 6.850 38.542", "Si 7.452 2.049 38.215", "Si 2.126 0.535 42.463", "Si 7.694 2.754 35.964", "Si 1.017 5.635 41.261", "Si 4.937 1.760 39.817", "Si 5.567 3.336 44.717", "Si 3.327 1.220 48.824", "Si 3.208 3.473 46.705", "Si 3.512 7.733 38.040", "Si 0.659 2.484 49.527", "Si 0.769 7.562 45.189", "Si 4.660 5.231 36.559", "H 6.819 6.610 52.815", "H 3.142 5.327 53.054", "H 0.042 1.942 53.266", "H 2.922 2.355 52.011", "O 1.837 4.285 40.939", "O 3.635 0.865 42.888", "O 3.698 2.474 47.878", "O 3.697 7.689 52.402", "O 6.028 2.503 38.876", "O 7.405 2.079 50.753", "O 7.377 6.414 44.870", "O 5.599 4.724 43.884", "O 7.357 0.418 38.220", "O 3.560 2.617 39.916", "O 1.219 0.543 43.794", "O 2.085 7.465 38.711", "O 7.496 5.895 50.487", "O 1.321 6.077 48.366", "O 2.029 6.881 45.938", "O 6.766 3.389 45.797", "O 3.532 1.367 37.137", "O 0.225 6.133 39.935", "O 1.407 3.883 49.851", "O 2.456 6.091 50.737", "O 4.267 1.250 50.135", "O 0.151 1.005 46.142", "O 1.780 1.341 49.308", "O 3.410 5.010 47.175", "O 0.518 5.799 37.333", "O 1.651 3.188 46.353", "O 7.654 5.350 42.435", "O 4.574 0.283 39.226", "O 5.377 2.005 52.412", "O 2.050 6.784 41.751", "O 1.599 1.689 41.461", "O 5.847 7.203 42.910", "O 5.605 1.548 41.265", "O 5.803 2.026 43.802", "O 6.939 4.140 52.375", "O 3.511 7.526 48.022", "O 4.113 3.207 45.402", "O 4.997 5.633 51.344", "O 1.008 2.608 39.081", "O 3.800 6.474 37.093", "O 3.738 3.899 36.452", "O 7.496 2.632 48.171", "F 5.691 4.941 37.741"]}, "notes_on_the_results": {"warnings": ["At the interface r²SCAN puts F 0.25 eV lower in place of O, so the main values aren't those of its lowest site.", "In r²SCAN a site at the interface is only 0.03 eV over the interface's lowest and gives a shift of −0.44 eV, so the shift hangs on which is taken."]}, "run_times": ["r²SCAN relaxation in our DFT code, 57 runs (163 to 327 atoms): 84 to 1,979 s each on 16 vCPUs (AMD EPYC).", "search of the dopant's sites with the learned potential PET-MAD (163 atoms): 675 s on 16 vCPUs (Intel Xeon).", "r²SCAN single point in our DFT code, 20 runs (2 to 327 atoms): 4 to 361 s each on 16 vCPUs (AMD EPYC, Intel Xeon).", "r²SCAN single point in our DFT code, 8 runs (163 to 327 atoms): 263 to 681 s each on 32 vCPUs (AMD EPYC).", "HSE06 single point in our DFT code, 5 runs (163 to 164 atoms): 118 to 346 s each on 32 vCPUs (AMD EPYC).", "HSE06 single point in our DFT code, 6 runs (2 to 164 atoms): 7 to 274 s each on 16 vCPUs (AMD EPYC).", "run in our DFT code that needed a larger machine (164 atoms): 507 s on 16 vCPUs (AMD EPYC).", "run in our DFT code that needed a larger machine (164 atoms): 303 s on 32 vCPUs (AMD EPYC).", "HSE06 single point in our DFT code (164 atoms): 901 s on 60 vCPUs (Intel Xeon).", "HSE06 single point in our DFT code, 3 runs (163 to 164 atoms): 1,855 to 4,518 s each on 60 vCPUs (AMD EPYC, Intel Xeon).", "r²SCAN relaxation in our DFT code (327 atoms): 421 s on 32 vCPUs (AMD EPYC).", "r²SCAN band edges of a bulk crystal in our DFT code, 2 runs (2 atoms): 4 to 5 s each on 16 vCPUs (AMD EPYC).", "HSE06 band edges of a bulk crystal in our DFT code (2 atoms): 6 s on 16 vCPUs (AMD EPYC)."]}